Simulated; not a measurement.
{"material": "K₀.₅Na₀.₅TaO₃/BaTiO₃ on GdScO₃(001)", "family": "junctions of perovskite oxides", "design": {"substrate": "GdScO3", "face": "001", "first": "K0.5Na0.5TaO3", "second": "BaTiO3"}, "junction": "K₀.₅Na₀.₅TaO₃/BaTiO₃ on GdScO₃(001)", "structure": "perovskite", "substrate": "GdScO₃", "face": "(001)", "method": {"program": "dft", "version": "0.2.0 for most permittivities and relaxations of superlattices", "settings": "PAW at 520 eV. Each layer is relaxed in r²SCAN as a strained bulk crystal. Its band edges are those of a dielectric-dependent hybrid, which is PBE0 with its share of exact exchange set once to the inverse of the layer's electronic permittivity in r²SCAN. r²SCAN adds the shifts from a finer k-mesh and from spin–orbit coupling. The potentials at the atoms of an r²SCAN superlattice line up the two layers, whose middles are held while the interfaces relax, and the barriers are the mean of its two interfaces'."}, "check_against_measurements": {"summary": "The barrier for holes was compared with five measured junctions (Schafranek et al., 2011; Treske et al., 2015; Baniecki et al., 2017; Kim et al., 2019; Hoffmann et al., 2026), which are too few for a verdict. Two of the five are photoemission values that their authors think 0.3 and 0.4 eV too small, and two more junctions were left out since laboratories disagree. Its mean error was 0.58 eV in a value, more than the measured values' mean size of 0.34 eV, and 0.43 eV in a change between two junctions, which beats predicting no change (0.73 eV) only through one of the five. Two barriers calculated as 1.1 eV were measured as 0.16 and 0.30 eV, and one calculated as −0.54 eV as 0.15 eV. HSE06, which hadn't been chosen beforehand, did better on the same five, with 0.37 eV in a value and 0.16 eV in a change. The barrier for electrons did worse than predicting no change, with a mean error of 1.2 eV on six junctions, whose values were derived from valence offsets and gaps, or from tunnelling fits that their authors call underestimates (Kim et al., 2017 and 2019; Cho et al., 2021). Alloys and the gaps are unchecked.", "properties": {"barrier for holes": {"bar": "missed, with too few cases, an error in a change of 0.43 eV, against a bar of 0.35 and 0.73 for predicting no change, and an error in a value of 0.58 eV, against a bar of 0.17", "least_change_taken_as_resolved": "0.75 eV"}}, "failed": {"barrier for electrons": "an error in a change of 0.83 eV, against a bar of 0.13 and 0.27 for predicting no change"}}, "warnings": "An alloy is one small ordered cell, the interfaces are undoped, and the atoms don't vibrate. Whether a layer could be grown, or would relax its strain, separate or take another structure, is untested. Each bulk layer keeps a centre of inversion, so a ferroelectric is calculated unpolarised. The superlattice's free planes can polarise. In five junctions with a titanate, barring their moves in the plane changed the r²SCAN line-up by up to 0.05 eV. Relaxed in the DFT code's r²SCAN, eleven alloys' lattice constants lay from 0.1% below to 0.8% above the interpolated ones, so an alloy's strains can be out by that much. Two B cations in equal amounts are in rock-salt order, whose gap may be far from a random alloy's. The layers share an AO plane at one interface and a BO₂ plane at the other, and the barriers are the mean of the two. Those planes leave no charge even where the cations' valences differ, so any electron gas is left out.", "definitions": "The barrier for electrons is the second layer's conduction edge less the first's, and that for holes is the first's valence edge less the second's. Of the four methods, the last is the result, and the only one that the check against measurements speaks of. The substrate only sets the lattice in the plane. Strain is positive under tension, against a lattice that in an alloy is interpolated linearly between calculated ones.", "barriers_from_the_first_layer_into_the_second_eV": {"r²SCAN": {"electrons": -0.328, "holes": -0.222}, "HSE06": {"electrons": -0.253, "holes": -0.196}, "dielectric-dependent hybrid": {"electrons": -0.406, "holes": -0.442}, "that hybrid with spin–orbit coupling": {"electrons": -0.269, "holes": -0.444}}, "calculated_alignment": "straddling (type I)", "layers": [{"material": "K₀.₅Na₀.₅TaO₃", "is_an_ordered_model_of_an_alloy": true, "strains_along_the_cell_vectors_in_the_plane_percent": [0.61, 0.61], "principal_strains_in_the_plane_percent": [0.61, 0.61], "strain_along_the_growth_percent": 0.83, "mean_bonds_A": {"Ta–O": 1.982}, "mean_B_O_B_angles_degrees": {"in the plane": 179.0, "across the plane": 180.0}, "electronic_permittivity_r2scan": 4.78, "share_of_exact_exchange": 0.209, "orbitals_of_the_edges_r2scan": {"valence": {"O 2p": 1.0}, "conduction": {"Ta 5d": 0.999}}, "gap_eV": {"r²SCAN": 2.718, "HSE06": 3.673, "dielectric-dependent hybrid": 4.06, "that hybrid with spin–orbit coupling": 3.912}, "structure_before_relaxing_A": {"symbols": ["O", "O", "O", "O", "O", "O", "O", "O", "O", "O", "O", "O", "Ta", "Ta", "Ta", "Ta", "K", "Na", "K", "Na"], "cell": [[5.601, 0.0, 0.0], [0.0, 5.601, 0.0], [0.0, 0.0, 7.84429]], "positions": [[1.260225, 1.540275, -0.196105], [4.060725, 1.260225, 0.196105], [1.540275, 4.340775, -0.196105], [4.340775, 4.060725, 0.196105], [0.280053, 0.0, 1.961072], [2.520447, 2.8005, 1.961072], [1.260225, 1.540275, 4.11825], [4.060725, 1.260225, 3.72604], [1.540275, 4.340775, 4.11825], [4.340775, 4.060725, 3.72604], [-0.280053, 0.0, 5.883217], [3.080553, 2.8005, 5.883217], [0.0, 0.0, 0.0], [2.8005, 2.8005, 0.0], [0.0, 0.0, 3.922145], [2.8005, 2.8005, 3.922145], [2.8005, 0.0, 1.961072], [0.0, 2.8005, 1.961072], [2.8005, 0.0, 5.883217], [0.0, 2.8005, 5.883217]]}, "structure_after_relaxing_A": {"symbols": ["O", "O", "O", "O", "O", "O", "O", "O", "O", "O", "O", "O", "Ta", "Ta", "Ta", "Ta", "K", "Na", "K", "Na"], "cell": [[5.601, 0.0, 0.0], [0.0, 5.601, 0.0], [0.0, 0.0, 7.938653]], "positions": [[1.388166, 1.412317, 7.938571], [4.212472, 1.411958, -0.000413], [1.388528, 4.189042, 7.939065], [4.212834, 4.188683, 8.1e-05], [-0.00078, -0.000124, 1.984663], [2.800655, 2.799954, 1.984663], [1.388166, 1.412317, 3.969408], [4.212472, 1.411958, 3.969739], [1.388528, 4.189042, 3.968914], [4.212834, 4.188683, 3.969245], [5.60178, 0.000124, 5.95399], [2.800345, 2.801046, 5.95399], [-0.0, 0.0, 0.0], [2.8005, 2.8005, 0.0], [-0.0, 0.0, 3.969326], [2.8005, 2.8005, 3.969326], [2.799764, -5.3e-05, 1.984663], [-0.00063, 2.799992, 1.984663], [2.801236, 5.3e-05, 5.95399], [0.00063, 2.801008, 5.95399]]}}, {"material": "BaTiO₃", "is_an_ordered_model_of_an_alloy": false, "strains_along_the_cell_vectors_in_the_plane_percent": [-0.85, -0.85], "principal_strains_in_the_plane_percent": [-0.85, -0.85], "strain_along_the_growth_percent": 0.62, "mean_bonds_A": {"Ti–O": 1.99}, "mean_B_O_B_angles_degrees": {"in the plane": 180.0, "across the plane": 180.0}, "electronic_permittivity_r2scan": 6.03, "share_of_exact_exchange": 0.166, "orbitals_of_the_edges_r2scan": {"valence": {"O 2p": 1.0}, "conduction": {"Ti 3d": 1.0}}, "gap_eV": {"r²SCAN": 2.168, "HSE06": 3.224, "dielectric-dependent hybrid": 3.211, "that hybrid with spin–orbit coupling": 3.199}, "structure_before_relaxing_A": {"symbols": ["O", "O", "O", "O", "O", "O", "O", "O", "O", "O", "O", "O", "Ti", "Ti", "Ti", "Ti", "Ba", "Ba", "Ba", "Ba"], "cell": [[5.601, 0.0, 0.0], [0.0, 5.601, 0.0], [0.0, 0.0, 8.029004]], "positions": [[1.260225, 1.540275, -0.200748], [4.060725, 1.260225, 0.200748], [1.540275, 4.340775, -0.200748], [4.340775, 4.060725, 0.200748], [0.280019, 0.0, 2.007251], [2.520481, 2.8005, 2.007251], [1.260225, 1.540275, 4.215249], [4.060725, 1.260225, 3.813754], [1.540275, 4.340775, 4.215249], [4.340775, 4.060725, 3.813754], [-0.280019, 0.0, 6.021753], [3.080519, 2.8005, 6.021753], [0.0, 0.0, 0.0], [2.8005, 2.8005, 0.0], [0.0, 0.0, 4.014502], [2.8005, 2.8005, 4.014502], [2.8005, 0.0, 2.007251], [0.0, 2.8005, 2.007251], [2.8005, 0.0, 6.021753], [0.0, 2.8005, 6.021753]]}, "structure_after_relaxing_A": {"symbols": ["O", "O", "O", "O", "O", "O", "O", "O", "O", "O", "O", "O", "Ti", "Ti", "Ti", "Ti", "Ba", "Ba", "Ba", "Ba"], "cell": [[5.601, 0.0, 0.0], [0.0, 5.601, 0.0], [0.0, 0.0, 8.037874]], "positions": [[1.400261, 1.400269, 8.037843], [4.200761, 1.400231, 3.1e-05], [1.400239, 4.200769, 8.037843], [4.200739, 4.200731, 3.1e-05], [1e-06, 5.3e-05, 2.009469], [2.800499, 2.800553, 2.009469], [1.400261, 1.400269, 4.018968], [4.200761, 1.400231, 4.018906], [1.400239, 4.200769, 4.018968], [4.200739, 4.200731, 4.018906], [5.600999, -5.3e-05, 6.028406], [2.800501, 2.800447, 6.028406], [0.0, 0.0, 0.0], [2.8005, 2.8005, 0.0], [0.0, 0.0, 4.018937], [2.8005, 2.8005, 4.018937], [2.800479, 2.8e-05, 2.009469], [2.1e-05, 2.800528, 2.009469], [2.800521, -2.8e-05, 6.028406], [-2.1e-05, 2.800472, 6.028406]]}}], "superlattice": {"thicknesses_A": {"BaTiO₃": 22.1, "K₀.₅Na₀.₅TaO₃": 25.8}, "atoms_held": [1, 3, 6, 8, 11, 14, 17, 20, 23, 26, 29, 31, 34, 36, 39, 42, 45, 48, 51, 53, 56, 59, 63, 66, 70, 73, 76, 79, 82, 85, 89, 92, 95, 98, 102, 105, 108, 111, 115, 118], "structure_before_relaxing_A": {"symbols": ["O", "O", "O", "O", "O", "O", "O", "O", "O", "O", "O", "O", "O", "O", "O", "O", "O", "O", "O", "O", "O", "O", "O", "O", "O", "O", "O", "O", "O", "O", "O", "O", "O", "Ti", "Ti", "Ti", "Ti", "Ti", "Ti", "Ti", "Ti", "Ti", "Ti", "Ti", "Ba", "Ba", "Ba", "Ba", "Ba", "Ba", "Ba", "Ba", "Ba", "Ba", "Ba", "O", "O", "O", "O", "O", "O", "O", "O", "O", "O", "O", "O", "O", "O", "O", "O", "O", "O", "O", "O", "O", "O", "O", "O", "O", "O", "O", "O", "O", "O", "O", "O", "O", "O", "O", "O", "O", "O", "O", "Ta", "Ta", "Ta", "Ta", "Ta", "Ta", "Ta", "Ta", "Ta", "Ta", "Ta", "Ta", "Ta", "K", "K", "K", "Na", "Na", "Na", "K", "K", "K", "K", "Na", "Na", "Na"], "cell": [[5.601, 0.0, 0.0], [0.0, 5.601, 0.0], [0.0, 0.0, 47.904776]], "positions": [[1.400261, 1.400269, 47.904745], [1.400261, 1.400269, 8.037843], [1.400261, 1.400269, 16.075717], [4.200761, 1.400231, 8.037905], [4.200761, 1.400231, 16.075779], [1.400239, 4.200769, 47.904745], [1.400239, 4.200769, 8.037843], [1.400239, 4.200769, 16.075717], [4.200739, 4.200731, 8.037905], [4.200739, 4.200731, 16.075779], [1e-06, 5.3e-05, 2.009469], [1e-06, 5.3e-05, 10.047343], [1e-06, 5.3e-05, 18.085217], [2.800499, 2.800553, 2.009469], [2.800499, 2.800553, 10.047343], [2.800499, 2.800553, 18.085217], [1.400261, 1.400269, 4.018968], [1.400261, 1.400269, 12.056842], [1.400261, 1.400269, 20.094716], [4.200761, 1.400231, 4.018906], [4.200761, 1.400231, 12.05678], [4.200761, 1.400231, 20.094654], [1.400239, 4.200769, 4.018968], [1.400239, 4.200769, 12.056842], [1.400239, 4.200769, 20.094716], [4.200739, 4.200731, 4.018906], [4.200739, 4.200731, 12.05678], [4.200739, 4.200731, 20.094654], [5.600999, 5.600947, 6.028406], [5.600999, 5.600947, 14.06628], [2.800501, 2.800447, 6.028406], [2.800501, 2.800447, 14.06628], [2.800501, 2.800447, 22.104154], [0.0, -0.0, -0.0], [0.0, -0.0, 8.037874], [0.0, -0.0, 16.075748], [2.8005, 2.8005, 8.037874], [2.8005, 2.8005, 16.075748], [0.0, -0.0, 4.018937], [0.0, -0.0, 12.056811], [0.0, -0.0, 20.094685], [2.8005, 2.8005, 4.018937], [2.8005, 2.8005, 12.056811], [2.8005, 2.8005, 20.094685], [2.800479, 2.8e-05, 2.009469], [2.800479, 2.8e-05, 10.047343], [2.800479, 2.8e-05, 18.085217], [2.1e-05, 2.800528, 2.009469], [2.1e-05, 2.800528, 10.047343], [2.1e-05, 2.800528, 18.085217], [2.800521, 5.600972, 6.028406], [2.800521, 5.600972, 14.06628], [5.600979, 2.800472, 6.028406], [5.600979, 2.800472, 14.06628], [5.600979, 2.800472, 22.104154], [1.388166, 1.412317, 24.088735], [1.388166, 1.412317, 32.027388], [1.388166, 1.412317, 39.966041], [4.212472, 1.411958, 24.088404], [4.212472, 1.411958, 32.027057], [4.212472, 1.411958, 39.96571], [4.212472, 1.411958, 47.904363], [1.388528, 4.189042, 24.089229], [1.388528, 4.189042, 32.027882], [1.388528, 4.189042, 39.966535], [4.212834, 4.188683, 24.088898], [4.212834, 4.188683, 32.027551], [4.212834, 4.188683, 39.966204], [4.212834, 4.188683, 8.1e-05], [5.60022, 5.600876, 26.07348], [5.60022, 5.600876, 34.012133], [5.60022, 5.600876, 41.950786], [2.800655, 2.799954, 26.07348], [2.800655, 2.799954, 34.012133], [2.800655, 2.799954, 41.950786], [1.388166, 1.412317, 28.058225], [1.388166, 1.412317, 35.996878], [1.388166, 1.412317, 43.935531], [4.212472, 1.411958, 28.058556], [4.212472, 1.411958, 35.997209], [4.212472, 1.411958, 43.935862], [1.388528, 4.189042, 28.057731], [1.388528, 4.189042, 35.996384], [1.388528, 4.189042, 43.935037], [4.212834, 4.188683, 28.058062], [4.212834, 4.188683, 35.996715], [4.212834, 4.188683, 43.935368], [0.00078, 0.000124, 22.104154], [0.00078, 0.000124, 30.042807], [0.00078, 0.000124, 37.98146], [0.00078, 0.000124, 45.920113], [2.800345, 2.801046, 30.042807], [2.800345, 2.801046, 37.98146], [2.800345, 2.801046, 45.920113], [-0.0, 0.0, 24.088817], [-0.0, 0.0, 32.02747], [-0.0, 0.0, 39.966123], [2.8005, 2.8005, 24.088817], [2.8005, 2.8005, 32.02747], [2.8005, 2.8005, 39.966123], [2.8005, 2.8005, 0.0], [-0.0, 0.0, 28.058143], [-0.0, 0.0, 35.996796], [-0.0, 0.0, 43.935449], [2.8005, 2.8005, 28.058143], [2.8005, 2.8005, 35.996796], [2.8005, 2.8005, 43.935449], [2.799764, 5.600947, 26.07348], [2.799764, 5.600947, 34.012133], [2.799764, 5.600947, 41.950786], [5.60037, 2.799992, 26.07348], [5.60037, 2.799992, 34.012133], [5.60037, 2.799992, 41.950786], [2.801236, 5.3e-05, 22.104154], [2.801236, 5.3e-05, 30.042807], [2.801236, 5.3e-05, 37.98146], [2.801236, 5.3e-05, 45.920113], [0.00063, 2.801008, 30.042807], [0.00063, 2.801008, 37.98146], [0.00063, 2.801008, 45.920113]]}, "structure_after_relaxing_A": {"symbols": ["O", "O", "O", "O", "O", "O", "O", "O", "O", "O", "O", "O", "O", "O", "O", "O", "O", "O", "O", "O", "O", "O", "O", "O", "O", "O", "O", "O", "O", "O", "O", "O", "O", "Ti", "Ti", "Ti", "Ti", "Ti", "Ti", "Ti", "Ti", "Ti", "Ti", "Ti", "Ba", "Ba", "Ba", "Ba", "Ba", "Ba", "Ba", "Ba", "Ba", "Ba", "Ba", "O", "O", "O", "O", "O", "O", "O", "O", "O", "O", "O", "O", "O", "O", "O", "O", "O", "O", "O", "O", "O", "O", "O", "O", "O", "O", "O", "O", "O", "O", "O", "O", "O", "O", "O", "O", "O", "O", "O", "Ta", "Ta", "Ta", "Ta", "Ta", "Ta", "Ta", "Ta", "Ta", "Ta", "Ta", "Ta", "Ta", "K", "K", "K", "Na", "Na", "Na", "K", "K", "K", "K", "Na", "Na", "Na"], "cell": [[5.601, 0.0, 0.0], [0.0, 5.601, 0.0], [0.0, 0.0, 47.904776]], "positions": [[1.388592, 1.398405, 47.906908], [1.400261, 1.400269, 8.037843], [1.400451, 1.399658, 16.068221], [4.200761, 1.400231, 8.037905], [4.20004, 1.399648, 16.068213], [1.38857, 4.202633, 47.906908], [1.400239, 4.200769, 8.037843], [1.400429, 4.20138, 16.068221], [4.200739, 4.200731, 8.037905], [4.200018, 4.201314, 16.068213], [0.000398, 5.3e-05, 2.066327], [1e-06, 5.3e-05, 10.047343], [-0.000411, 5.3e-05, 18.079538], [2.801635, 2.800553, 1.974502], [2.800499, 2.800553, 10.047343], [2.800118, 2.800553, 18.078501], [1.408164, 1.407274, 4.023981], [1.400261, 1.400269, 12.056842], [1.389593, 1.409794, 20.069019], [4.193908, 1.406636, 4.024178], [4.200761, 1.400231, 12.05678], [4.209349, 1.410252, 20.069308], [1.408142, 4.193764, 4.023981], [1.400239, 4.200769, 12.056842], [1.389571, 4.191244, 20.069019], [4.193886, 4.194326, 4.024178], [4.200739, 4.200731, 12.05678], [4.209327, 4.19071, 20.069308], [5.601043, 5.600947, 6.060602], [5.600999, 5.600947, 14.06628], [2.800616, 2.800447, 6.020868], [2.800501, 2.800447, 14.06628], [2.798863, 2.800447, 22.121616], [-0.003749, 0.0, -0.125849], [0.0, 0.0, 8.037874], [-0.000146, 0.0, 16.060979], [2.8005, 2.8005, 8.037874], [2.800313, 2.8005, 16.062345], [-0.001157, 0.0, 3.971714], [0.0, 0.0, 12.056811], [0.000317, 0.0, 20.055139], [2.799576, 2.8005, 4.07247], [2.8005, 2.8005, 12.056811], [2.800623, 2.8005, 20.056364], [2.800229, 2.8e-05, 2.02485], [2.800479, 2.8e-05, 10.047343], [2.800075, 2.8e-05, 18.099359], [-0.000171, 2.800528, 2.022147], [2.1e-05, 2.800528, 10.047343], [-0.000577, 2.800528, 18.069644], [2.800527, 5.600972, 6.035054], [2.800521, 5.600972, 14.06628], [5.601058, 2.800472, 6.034614], [5.600979, 2.800472, 14.06628], [5.60001, 2.800472, 21.996176], [1.383226, 1.415775, 24.110906], [1.388166, 1.412317, 32.027388], [1.388568, 1.412618, 39.963079], [4.213524, 1.414629, 24.108971], [4.212472, 1.411958, 32.027057], [4.212995, 1.412186, 39.962373], [4.216577, 1.397916, 47.906586], [1.383588, 4.185584, 24.1114], [1.388528, 4.189042, 32.027882], [1.38893, 4.188741, 39.963573], [4.213886, 4.186012, 24.109465], [4.212834, 4.188683, 32.027551], [4.213357, 4.188455, 39.962867], [4.216939, 4.202725, 0.002304], [5.598263, 5.600876, 26.086856], [5.60022, 5.600876, 34.012133], [5.600982, 5.600876, 41.945402], [2.800841, 2.799954, 26.086807], [2.800655, 2.799954, 34.012133], [2.801572, 2.799954, 41.940945], [1.386561, 1.413289, 28.066347], [1.388166, 1.412317, 35.996878], [1.389006, 1.411729, 43.924225], [4.212848, 1.413054, 28.068194], [4.212472, 1.411958, 35.997209], [4.213667, 1.41157, 43.924646], [1.386923, 4.18807, 28.065853], [1.388528, 4.189042, 35.996384], [1.389368, 4.18963, 43.923731], [4.21321, 4.187587, 28.0677], [4.212834, 4.188683, 35.996715], [4.214029, 4.189071, 43.924152], [-0.000684, 0.000124, 22.12192], [0.000294, 0.000124, 30.049333], [0.00078, 0.000124, 37.98146], [0.001061, 0.000124, 45.915911], [2.799294, 2.801046, 30.049362], [2.800345, 2.801046, 37.98146], [2.802945, 2.801046, 45.89572], [-0.001055, 0.0, 24.089034], [0.0, 0.0, 32.02747], [0.001228, 0.0, 39.961156], [2.799629, 2.8005, 24.089422], [2.8005, 2.8005, 32.02747], [2.801742, 2.8005, 39.955836], [2.797898, 2.8005, -0.048189], [-0.000923, 0.0, 28.061747], [0.0, 0.0, 35.996796], [0.000742, 0.0, 43.925687], [2.799793, 2.8005, 28.061919], [2.8005, 2.8005, 35.996796], [2.80133, 2.8005, 43.912687], [2.799405, 5.600947, 26.085664], [2.799764, 5.600947, 34.012133], [2.801411, 5.600947, 41.942808], [5.600867, 2.799992, 26.149787], [5.60037, 2.799992, 34.012133], [5.601829, 2.799992, 41.942274], [2.799625, 5.3e-05, 22.002564], [2.800119, 5.3e-05, 30.046488], [2.801236, 5.3e-05, 37.98146], [2.799928, 5.3e-05, 45.920369], [0.000107, 2.801008, 30.052419], [0.00063, 2.801008, 37.98146], [-0.002664, 2.801008, 45.931029]]}}, "run_times": ["r²SCAN relaxation of a strained layer in the DFT code, 4 runs (20 atoms): 22 to 119 s each on 16 vCPUs (AMD EPYC, Intel Xeon).", "r²SCAN bands and permittivity of a strained layer in the DFT code, 2 runs (20 atoms): 47 to 99 s each on 16 vCPUs (AMD EPYC, Intel Xeon).", "r²SCAN, HSE06, dielectric-dependent hybrid and spin–orbit levels of a strained layer in the DFT code, 2 runs (20 atoms): 85 to 435 s each on 16 vCPUs (AMD EPYC, Intel Xeon).", "r²SCAN relaxation of the superlattice (120 atoms): 319 s on 16 vCPUs (Intel Xeon)."]}